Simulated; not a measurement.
{"formula": "Ce2SeCl2", "space_group": "R-3m", "property": "electric field gradients and quadrupole couplings", "method": {"name": "r²SCAN+rVV10", "program": "dft", "known_error": "In our tests on 74 crystals, none a known magnet or with a U, 83 quadrupole couplings lay typically 10% from the measured ones, but small ones can be far off, and in four salts with nearly degenerate d orbitals Fe's Mössbauer splittings were mostly 1.6 to 3 times too large."}, "notes": ["The gradients are for atoms at rest. Vzz is the tensor's principal value of largest size. A coupling is the size of eQVzz/h, for the isotope's tabulated quadrupole moment Q (Stone, IAEA, INDC(NDS)-0833, 2021).", "Spin–orbit coupling is left out, which can move the gradients at and beside Ce. In our tests it moved some heavy elements' by next to nothing, and Bi's in Bi₂Se₃ by over half.", "The remaining notes are on the crystal's structure and ground state.", "r²SCAN leaves the 4f electron of trivalent Ce at the Fermi level, which can make an insulator a metal. A partly filled 4f shell has several states in r²SCAN, and a calculation can end in one that is up to 0.1 eV per atom above the lowest.", "Without a U, r²SCAN+rVV10 can turn an insulating oxide or halide with moments into a metal.", "r²SCAN+rVV10 can give a metal moments that are too large, or that the real one lacks, and can choose the wrong order."], "caution": "Some of these results are doubtful; see the notes after them.", "values": {"sites": {"Ce": {"Vzz_1e21_V_per_m2": null}, "Se": {"Vzz_1e21_V_per_m2": 1.33, "asymmetry": 0.2}, "Cl": {"Vzz_1e21_V_per_m2": -1.42, "asymmetry": 0.01, "Vzz_axis": "along c", "isotope": "35Cl", "quadrupole_coupling_size_MHz": 2.81, "highest_NQR_line_MHz": 1.41}}}, "structure": {"cell": {"a": 4.169, "c": 28.163}, "sites": [["Ce", "6c", 0, 0, 0.3933], ["Se", "3a", 0, 0, 0], ["Cl", "6c", 0, 0, 0.2154]], "relaxed_in": "r²SCAN+rVV10", "starting_structure": "a calculated one, made by putting other elements into a structure from the Materials Project or the Crystallography Open Database and relaxing it with the learned potential PET-OMat"}, "ground_state": {"method": "r²SCAN+rVV10", "program": "dft", "energy_above_hull_meV_per_atom": 28, "magnetic_order": "antiferromagnetic"}, "notes_on_the_results": {"notes": ["In 10²¹ V/m², Vzz comes out as +1.06 (asymmetry 0.01) at Ce. That isn't given as a value, since the f shell may be partly filled, and this calculation can't be relied on for which of its orbitals are filled.", "At Cl, a coarser mesh of k-points changes the gradient by 9%.", "Among the atoms of Cl, Vzz lies along 2 different directions.", "At Se, a coarser mesh of k-points may change the gradient by up to a quarter, or by 0.04 × 10²¹ V/m² where it is small.", "The gradients are those of the magnetic state, whose order, uneven filling of the orbitals or slight distortion can give a site a gradient or an asymmetry that the structure's symmetry forbids. Where it makes a site's atoms differ, the largest is given. Vzz runs from −1.42 to −1.36 at Cl and from +0.72 to +1.06 at Ce. An NQR line leaves out the hyperfine field of that order, which would split it.", "The remaining notes are on the crystal's structure and ground state.", "Against the structure on which the magnetic orders were first compared, the lowest one's relaxation strains the crystal by up to 1.4%."]}, "run_times": {"this_property": ["r²SCAN+rVV10 single point with electric field gradients, with its SCF unconverged, 7 runs (20 atoms, spin-polarised): from 32 min (168 k-points) to 3.1 h (360 k-points) on 16 vCPUs, summing to 12 h.", "r²SCAN+rVV10 single point with electric field gradients, 4 runs (20 atoms, spin-polarised): from 49 min (168 k-points) to 2.8 h (360 k-points) on 32 vCPUs (Intel Xeon), summing to 8.2 h.", "r²SCAN+rVV10 single point, with its SCF unconverged (20 atoms, 168 k-points, spin-polarised): 49 min on 16 vCPUs (Intel Xeon).", "r²SCAN+rVV10 single point (20 atoms, 168 k-points, spin-polarised): 70 min on 32 vCPUs (Intel Xeon).", "Together these used 504 vCPU-hours."]}}